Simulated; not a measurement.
{"formula": "Hf2Al3Ge2", "space_group": "C2/m", "property": "optical response and colour of a metal", "method": {"name": "r²SCAN", "program": "dft", "known_error": "In our tests on 21 metals, its reflectance near 633 nm missed the measured one by 4 percentage points in the median, but by 19 to 28 in copper, TiN and AuAl₂, and in an earlier test by 38 in VN."}, "notes": ["The spectrum is that of independent particles, without local fields or spin–orbit coupling. The free electrons' damping isn't calculated, but taken as 0.1 eV. The transitions between bands are smeared by 0.1 eV, and their lifetimes, which would smooth peaks and dips, are left out.", "A reflectance is a flat surface's at normal incidence, and the colour is that of its mirror reflection in daylight. They and ε are means over polarisations. The film is free-standing and has that mean ε, and the sunlight is AM1.5G. The sphere is far smaller than the wavelength, and a value for a range is a mean over photon energy. The dip is the lowest clear local minimum from 390 to 750 nm, and its place is only rough.", "The lowest plasmon is taken as the first energy at which ε₁ rises through zero with an ε₂ under 2, or under 5 if that zero is sharp. The strongest peak of energy loss can lie far higher. Over 8 eV ε₁ often grazes zero, so the plasmon can be many eV wide, and another zero could have counted. Its energy hasn't been tested against measurement."], "structure": {"cell": {"a": 9.801, "b": 3.813, "c": 6.451, "beta": 92.06}, "sites": [["Hf", "4i", 0.4204, 0, 0.2897], ["Al", "2a", 0, 0, 0], ["Al", "4i", 0.2918, 0, 0.8636], ["Ge", "4i", 0.1347, 0, 0.3916]], "relaxed_in": "r²SCAN", "starting_structure": "a calculated one from the Alexandria database"}, "values": {"unscreened_plasma_energy_of_free_electrons_eV": 3.6, "least_unscreened_plasma_energy_over_polarisations_eV": 2.9, "polarisation_of_plasmon_and_onset": "in the direction in which the crystal conducts best", "lowest_plasmon_eV": 17.72, "interband_onset_eV": null, "reflectance_percent": {"450 nm": 55, "550 nm": 55, "633 nm": 56, "650 nm": 56}, "permittivity_at_633_nm": {"ε1": 6.8, "ε2": 28}, "dip_in_reflectance": {"wavelength_nm": 490, "reflectance_percent": 54}, "interband_ε2": {"0.5 eV": 41, "0.75 eV": 39, "1 eV": 37, "1.25 eV": 28, "1.5 eV": 31, "2 eV": 28, "3 eV": 27, "5 eV": 12}, "colour_CIELAB": {"L*": 79, "a*": 1, "b*": 0, "C*": 1}, "sunlight_absorbed_by_an_opaque_piece_percent": 42, "daylight_through_a_10_nm_film_percent": 16, "width_of_hyperbolic_range_eV": 0.0, "absorption_of_a_small_sphere_in_water_um2_per_um3": {"400 to 700 nm": 8.7, "700 to 1350 nm": 3.6}, "mean_interband_ε2_from_800_to_2500_nm": 35}, "ground_state": {"method": "r²SCAN", "program": "dft", "energy_above_hull_meV_per_atom": 99, "magnetic_order": "none"}, "notes_on_the_results": {"notes": ["The free electrons' plasma energy is 3.60 eV (4.7 at 29° from c, 2.9 along b and 2.9 at 27° from a). The plasmon is given for light polarised in the direction in which the crystal conducts best. That polarisation's ε₁ first rises through zero at 0.97 eV, but with an ε₂ of 31 that is too damped to count as a plasmon. The lowest zero that is sharp, or has little loss, is the plasmon at 17.72 eV.", "Up to 8 eV, the mean ε₂ of the transitions between bands has a local peak of 34 at 1.6 eV. For light polarised in the direction in which the crystal conducts best, the ε₂ of the transitions between bands is already over 1 at 0.3 eV, the lowest energy that is looked at, so no onset is given. A clear window, in which it stays under 1 just above the plasmon, is looked for only where the plasmon lies under 5 eV.", "At 633 nm, depending on the polarisation, the reflectance runs from 53 to 60%, a contrast of 7 points.", "The absorption of a small sphere of it in water has no strong, clear peak between 0.5 and 5 eV, but rises to 41 μm² per μm³ by 5 eV. The sphere's plasmon needs ε₁ near −3.5 and a small ε₂.", "From 2.25 eV to 3.37 eV, ε₁ is negative for one polarisation and positive for another, and that is the widest of several such stretches. But to count as hyperbolic it has to be larger in size than ε₂ in both, and no such range is 0.05 eV wide. Within that stretch it comes nearest at 3.10 eV, where ε is −5.3 + 24i at 35° from a and 6.1 + 26i along b."]}, "run_times": {"this_property": ["r²SCAN single point with independent-particle optics (7 atoms, 540 k-points, 270-point k-mesh for the optics, 92 bands, k·p interpolation between the k-points): 1.8 min on 4 vCPUs (Intel Xeon)."]}}